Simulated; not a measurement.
{"formula": "Li3TaO4", "space_group": "C2/c", "property": "band gap's change with temperature", "method": {"name": "the non-adiabatic theory of Allen, Heine and Cardona, with r²SCAN's electrons and harmonic phonons from displaced atoms in a supercell, and a learned potential's thermal expansion", "program": "VASP 6.6.1, with our DFT code for the Born charges, the electronic permittivity and the expansion's effect on the gap; UPET 0.3.1 for the learned potentials; phonopy 4.13.0 to test the phonons; and our own scripts for the force constants, the longest polar waves, Fröhlich's estimate and the expansion", "known_error": "In our tests on tetrahedral group IV, III–V and II–VI semiconductors, 12 slopes near 300 K were typically 12% off measurement, mostly too gentle, and 15 zero-point shifts 40% off (most against the values in Miglio et al., arXiv:2011.12765), mostly too large in size, but other crystals may err far more: in LiH the method missed nearly all of the gap's measured fall from 0 to 300 K."}, "notes": ["The thermal expansion is by the quasi-harmonic approximation to first order, in the learned potential PET-OMAD, on a structure that the potential relaxed and DFT didn't. Its strains are put on the cell that is given, and DFT gives their effect on the gap.", "Such potentials' expansions are typically 10 to 20% off measurement, and sometimes far more, and they often err on which axis expands more.", "The phonons were calculated in one supercell, of 64 atoms and with one wave vector for its electrons, and interpolated to a mesh of 12×12×12, with a correction for longer polar waves.", "A broadening of the levels by 20 meV leaves the polar phonons' part of the slope unsure by about 20%, and usually too steep.", "With Ta, spin–orbit coupling can change an edge and its shift.", "Each shift, and each change of the cell, is from the static crystal, whose atoms are at rest. A band edge's shift is positive upward in energy. The edges' wave vectors are the ground state's, and a real or warm crystal may order its valleys otherwise. Excitons, spin–orbit coupling and the phonons' anharmonicity are left out.", "Fröhlich's binding, αħω, is what the field of the polar phonons alone would give a carrier at its band edge, and is only for comparison. Its mass is the square of the mean of √m over directions and over the edge's bands, a polar phonon's energy from the edge.", "A band edge's k is in the reciprocal vectors of the cell that is given.", "The remaining notes are on the crystal's structure and ground state.", "In a wide-gap oxide of Ti, V, Nb, Ta, Mo or W, the gap in r²SCAN is typically 0 to 15% below the measured edge of absorption, by our tests."], "caution": "Some of these results are doubtful; see the notes after them.", "values": {"slope_at_300_K_meV_per_K": null, "zero_point_shift_meV": null, "shift_at_300_K_meV": null}, "structure": {"cell": {"a": 8.478, "b": 8.494, "c": 9.28, "beta": 117.06}, "sites": [["Li", "8f", 0.0413, 0.1023, 0.1251], ["Li", "8f", 0.1809, 0.3767, 0.3637], ["Li", "8f", 0.1869, 0.1186, 0.8862], ["Ta", "8f", 0.0796, 0.3583, 0.6248], ["O", "8f", 0.0578, 0.3904, 0.1126], ["O", "8f", 0.0606, 0.1372, 0.6179], ["O", "8f", 0.1657, 0.3762, 0.8625], ["O", "8f", 0.1956, 0.1249, 0.3678]], "relaxed_in": "r²SCAN", "starting_structure": "a measured one from the Crystallography Open Database"}, "ground_state": {"method": "r²SCAN", "program": "our DFT code", "energy_above_hull_meV_per_atom": 0, "band_gap_eV": 5.15, "band_gap_with_spin_orbit_eV": 5.1, "magnetic_order": "none"}, "notes_on_the_results": {"notes": ["No value is given.", "In r²SCAN a phonon branch is imaginary or nearly so between the wave vectors that were calculated.", "Either the crystal is close to a distortion or the interpolation fails, and harmonic averages can't be trusted.", "The run's numbers follow all the same, and may be far off.", "At a fixed lattice, zero-point motion moves the valence edge (at a point near k = (0.35, 0.33, 0.32)) by +360 meV and the conduction edge (at Γ) by −382, and so the gap by −742.", "At 300 K these are +406, −447 and −854 meV.", "For comparison, the long-range field of polar phonons alone would bind a hole by 439 meV (α = 5.4, with ⟨√m⟩² = 3.6 electron masses), and an electron by 369 meV (α = 4.5, with ⟨√m⟩² = 2.5 electron masses).", "That is Fröhlich's αħω, with ε∞ = 3.6, ε₀ = 16.2 and a mean polar phonon of 82 meV.", "The phonons' mean energy is 48 meV.", "The atoms' root mean square displacements along one axis at 0 and 300 K are, in pm: Li 8.7 and 13.6; O 5.5 and 9.9; Ta 3.1 and 9.8.", "The expansion changes the volume by +1.73% at 0 K and +2.92% at 300 K, by which temperature it has changed a by +0.50%, b by +1.16% and c by +0.96%.", "That would move the gap by +9 meV at 0 K and +16 meV at 300 K, with a slope of +0.025 meV/K.", "A second learned potential, PET-MAD, gives its own expansion, likewise of a structure that it relaxed, which moves the gap by +9 meV at 0 K and +15 meV at 300 K, with a slope of +0.026 meV/K.", "In all, the gap lies −733 meV from the static crystal's at 0 K, and −838 meV at 300 K.", "Near 300 K it changes by −0.762 meV/K: −0.787 by vibrations and +0.025 by expansion.", "With the static gap of 5.15 eV in r²SCAN, that leaves 4.31 eV at 300 K.", "None of these shifts is settled.", "Halving that mesh moves the shifts at 0 and 300 K by 5 and 3 meV, and the slope by 0.00 meV/K.", "Some phonons come out imaginary or next to zero from the interpolation, and the imaginary ones are left out.", "A second run, in a wider supercell, could outlast the 20 hours that a run is given here.", "In VASP's runs for the vibrations, the gap between the wave vectors of the ground state's edges is 5.12 eV before any shift."]}, "run_times": {"this_property": ["Our DFT code, r²SCAN single point (32 atoms, 32 k-points): 11 s on 4 vCPUs (AMD EPYC).", "Our DFT code, r²SCAN single point, 7 runs (32 atoms, 144 k-points): 10 to 12 s each on 16 vCPUs (AMD EPYC), summing to 76 s.", "Our DFT code, r²SCAN DFPT permittivity and Born charges with their ground state (32 atoms, 32 k-points, further k-points of its own for the field's response): 11 s on 16 vCPUs (AMD EPYC).", "The learned potential PET-OMAD, relaxation, and quasi-harmonic phonons in supercells (32-atom unit cell): 5.5 min on 16 vCPUs (AMD EPYC).", "Our DFT code, r²SCAN single point with band energies, 10 runs (32 atoms, 32 k-points): from 6 s (bands at 15 k-points) to 11 s (bands at 61 k-points) on 16 vCPUs (AMD EPYC), summing to 91 s.", "Our DFT code, r²SCAN single point with band energies (32 atoms, 32 k-points, bands at 1 k-point): 12 s on 4 vCPUs (AMD EPYC).", "The learned potential PET-MAD, relaxation, and quasi-harmonic phonons in supercells (32-atom unit cell): 8.7 min on 16 vCPUs (AMD EPYC)."]}}